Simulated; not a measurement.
{"formula": "Li2TlAgCl6", "space_group": "R3", "property": "effective masses", "method": {"name": "r²SCAN without spin–orbit coupling or phonons, as the bare bands' conductivity masses, averaged over each edge's carriers at 300 K", "program": "The DFT code and BoltzTraP2 26.3.1", "known_error": "We have no test on bands as narrow as its holes', whose masses depend strongly on the functional, and whose real carriers often hop as small polarons, while in our tests the electrons' masses of 12 semiconductors were 8% off HSE06's."}, "notes": ["A carrier's mass is the harmonic mean over directions.", "The distance to the next band is the least at one k-point, among the states within 0.1 eV of the edge.", "Coordinates of k are in the reciprocal axes of the conventional cell.", "The remaining notes are on the crystal's structure and ground state.", "r²SCAN puts Cu's and Ag's filled d levels too high, so such a compound's gap is typically 1 to 2 eV too narrow, and can close."], "values": {"electron_mass_mₑ": 0.72, "electron_density_of_states_mass_mₑ": 0.67, "effective_density_of_conduction_states_at_300_K_per_cm3": 1.4e+19, "conduction_bottom_at": "Γ", "distance_to_the_next_conduction_band_eV": 3.8, "hole_mass_mₑ": 5.1, "hole_masses_by_direction_mₑ": {"in the ab plane": 6.3, "along c": 3.6}, "hole_density_of_states_mass_mₑ": 6.8, "effective_density_of_valence_states_at_300_K_per_cm3": 4.4e+20, "valence_top_at": "near k = (0, 0, 0.29)", "distance_to_the_next_valence_band_eV": 0.0}, "structure": {"cell": {"a": 6.553, "c": 18.012}, "sites": [["Li", "3a", 0, 0, 0], ["Li", "3a", 0, 0, 0.4949], ["Tl", "3a", 0, 0, 0.6887], ["Ag", "3a", 0, 0, 0.202], ["Cl", "9b", 0.0038, 0.3181, 0.0923], ["Cl", "9b", 0.0112, 0.6374, 0.2598]], "relaxed_in": "r²SCAN", "starting_structure": "a calculated one from the Alexandria database"}, "ground_state": {"method": "r²SCAN", "program": "dft", "energy_above_hull_meV_per_atom": 6, "magnetic_order": "none"}, "run_times": {"this_property": ["r²SCAN single point with band energies, 2 runs (10 atoms, 50 k-points): 10 s (bands at 1 k-point) and 13 s (bands at 43 k-points) on 4 vCPUs (Intel Xeon).", "r²SCAN single point with band energies, 4 runs (10 atoms, 50 k-points): from 9 s (bands at 109 k-points) to 23 s (bands at 320 k-points) on 16 vCPUs (Intel Xeon), summing to 64 s.", "BoltzTraP2, band interpolation and Boltzmann transport (10 atoms, 3 bands, 402 irreducible k-points): 5 s on 4 vCPUs (Intel Xeon).", "Together these used 19 vCPU-minutes."]}}